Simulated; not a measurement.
{"formula": "Hf5Ru6Sn", "space_group": "Immm", "property": "electric field gradients and quadrupole couplings", "method": {"name": "r²SCAN", "program": "dft", "known_error": "In our tests on 74 crystals, 83 quadrupole couplings of various elements lay typically 10% from the measured ones, and within 25% four times in five, though small ones can be far off."}, "notes": ["Spin–orbit coupling is left out, which can move the gradients at and beside Hf and Sn. In our tests it moved some heavy elements' by next to nothing, and Bi's in Bi₂Se₃ by over half."], "caution": "Some of these results are doubtful; see the notes after them.", "values": {"sites": null}, "structure": {"cell": {"a": 4.555, "b": 6.453, "c": 13.689}, "sites": [["Hf", "2a", 0, 0, 0], ["Hf", "4i", 0, 0, 0.3371], ["Hf", "4j", 0.5, 0, 0.168], ["Ru", "4h", 0, 0.2555, 0.5], ["Ru", "8l", 0, 0.2476, 0.1682], ["Sn", "2d", 0.5, 0, 0.5]], "relaxed_in": "r²SCAN", "starting_structure": "a guess, made by putting other elements into another crystal's structure, and relaxing or resizing it with learned potentials"}, "ground_state": {"method": "r²SCAN", "program": "dft", "energy_above_hull_meV_per_atom": 4, "magnetic_order": "none"}, "notes_on_the_results": {"notes": ["The gradients are for atoms at rest. Vzz is the tensor's principal value of largest size, in 10²¹ V/m², and η its asymmetry. C_Q is the size of eQVzz/h, for ¹⁷⁷Hf, which has spin 7/2 and Q = +3370 mb (Stone, IAEA, INDC(NDS)-0833, 2021). A site's number counts its element's sites in the structure's order. None is given as a value, since a gradient at Hf didn't settle.", "At Hf1, Vzz = +14.0 along b and η = 0.68, so ¹⁷⁷Hf has C_Q = 1144 MHz and its highest NQR line at 233 MHz.", "At Hf2, Vzz = −5.71 along b and η = 0.81, so ¹⁷⁷Hf has C_Q = 465 MHz and its highest NQR line at 92.7 MHz.", "The gradient at Hf3 didn't settle, since its Vzz of about +0.41 changes by 0.13 on a coarser mesh of k-points.", "Vzz at other sites: Ru1 +0.92 (with η = 0.88, so of unsure sign), Ru2 −0.54, Sn +1.96.", "At another element's site that isn't called unsure, a coarser mesh of k-points may change the gradient by up to a quarter, or by 0.04 × 10²¹ V/m² where it is small."]}, "run_times": {"this_property": ["r²SCAN single point with electric field gradients, 2 runs (12 atoms): 23 s (480 k-points) and 33 s (960 k-points) on 16 vCPUs (Intel Xeon)."]}}